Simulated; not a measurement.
{"step": "CH3Cl* → CH3* + Cl*", "face": "HfN(100)", "about": "Part of a network of reactions for the thermal atomic layer deposition of HfN on itself. The slab was cut from the crystal at rev-vdW-DF2's lattice (a = 4.529 Å), and is 6.9 Å thick, with its lowest 50% of atoms held and Hf and N outermost. In rev-vdW-DF2 it had the lowest surface energy of 6 endings with the film's own formula, of 6 low-index faces that aren't polar, each in its smallest cell. In rev-vdW-DF2's tests of this slab with Cl, CO and an adatom, a finer k-mesh than the energies' moved an energy of adsorption by up to 0.02 eV (1.1%), a wider cell (where the site was the same) by 0.01 eV (0.6%), and more held layers by 0.07 eV (3.0%), where the percentages are of those energies' mean size. Its low work function can bring the program's warning of density in the vacuum, but 7.5 Å more vacuum moved the energies of NH₃, NH₂ and Br by at most 0.001 eV (0.1% of their binding). Vibrations are taken on a rigid slab, so by the reduced mass the stretch of a bond to one of its N, other than H's, can be a quarter or more too low.", "method": "Plane-wave PAW DFT in our DFT code. rev-vdW-DF2 made the structures and vibrations, from starts that learned potentials proposed, and r²SCAN+rVV10, optB88-vdW and RPBE are single points on those structures. optB88-vdW is close kin to rev-vdW-DF2, so their agreement shows little, and RPBE has no dispersion, so it binds large fragments too weakly. A star marks what is adsorbed. Each fragment is alone in its cell on a clean face, where a film that grows is crowded and rough. Energies are electronic, with no zero-point energy unless they say so. The slab is Hf40N40, with its lowest 40 atoms held, in a cell of 1.03 nm² by 25 Å, with a dipole correction. Its k-mesh is 2×2 shifted for structures and 3×3 for energies, which are extrapolated from a Gaussian smearing of 0.2 eV. Each energy had a search for lower electronic states. rev-vdW-DF2's also tested for a magnet, and the other methods have spin only where it found one. Wavenumbers are with the slab held still, so by the reduced mass the stretch of a bond to one of its atoms is too low, by up to about half where that atom is much the lighter. Reactants and products are each at their lowest found, and apart, from runs that aren't among those timed here. Free molecules and solids were relaxed in rev-vdW-DF2 too, in cells and meshes of their own, and each method has one cutoff for them and the slab. Atoms count as bonded within 1.22 times the sum of their covalent radii plus 0.1 Å, and hollows of different stacking aren't told apart.", "search": "The learned potential PET-MAD began 18 scans and 40 guesses with the bonds half made, and refined the lowest, which it also tried at 24 other places. Another learned potential climbed from 32 copies of the lowest tops. DFT tried 4 of the lowest paths, and a lower one may exist. Moves between sites and conformers are taken to be faster than the step. One calculator jumped between all these structures, which is the likely cause of any warning on its trajectory's energy.", "known_errors": ["Against 15 barriers of small molecules on Ru, Rh, Ir and NiAl, derived from measurements (three are those of functionals that match molecular beams, one of them RPBE), the mean absolute error was 0.41 eV (46% of the mean size) in rev-vdW-DF2, 0.50 (55%) in r²SCAN+rVV10, 0.35 (39%) in optB88-vdW and 0.16 (18%) in RPBE. On average rev-vdW-DF2 put the 7 from the gas 0.56 eV (77%) too low, the 5 splittings on the surface 0.29 eV (31%) too low and the 3 recombinations 0.28 eV (22%) too high. In rev-vdW-DF2, 29 differences between them of over 0.2 eV (0.87 on average) were 58% off, and 86% had the right sign. So rev-vdW-DF2 missed our pass mark (0.2 eV and 25%, with differences under 50% off and 85% right in sign). RPBE met it. Trends between faces are barely tested. No measured case had a halogen, a precursor or a large ligand, or was on Mo or a silicide.", "A random 162 steps were searched again on PET-MAD alone, about three times as hard and from another seed. In rev-vdW-DF2 its top was over 0.1 eV lower (about 14% of a typical barrier) in 24, and that much higher in 11. Only 10 of the lower ones were converged saddles that lead to the products, and those were at most 0.5 eV lower.", "As a test of the program alone, VASP made r²SCAN+rVV10 single points on the same structures for 1099 steps of smaller fragments without spin. Its barriers differed from our DFT code's by a mean 0.004 eV (0.6% of their mean size), and by at most 0.03."], "outcome": "The top is a saddle that was converged on DFT's forces, with a negative curvature along its mode. DFT relaxations from its two sides gave the structures before and after it. Those could stop at 0.05 eV/Å, so either may be a shelf and no true minimum.", "top_above_the_reactants_eV": {"rev-vdW-DF2": 0.12, "r²SCAN+rVV10": 0.03, "optB88-vdW": 0.07, "RPBE": 0.11, "range": "0.09 eV, of values near zero (0.09 eV without RPBE)"}, "top_above_the_free_molecule_eV": {"rev-vdW-DF2": -0.46, "r²SCAN+rVV10": -0.66, "optB88-vdW": -0.58, "RPBE": 0.12, "range": "0.78 eV, 171% of their mean size (0.20 eV without RPBE)", "signs": "differ, but only by RPBE's"}, "reaction_energy_eV": {"rev-vdW-DF2": -2.78, "r²SCAN+rVV10": -3.28, "optB88-vdW": -2.95, "RPBE": -3.02, "range": "0.50 eV, 17% of their mean size (0.50 eV without RPBE)", "signs": "agree"}, "rates": {"about": "By transition-state theory, at kT/h over the highest in free energy of the top and the two sides, with no tunnelling, diffusion or count of equivalent paths. Where two fragments meet, a constant is per site, and is to be multiplied by both coverages. The adsorbate's atoms vibrate harmonically on a rigid slab, with imaginary modes and those under 50 cm⁻¹ raised to that, which understates the entropy of what is loosely bound.", "°C": [200, 300, 400], "forward": {"rev-vdW-DF2_zero_point_change_to_the_top_eV": -0.07, "rev-vdW-DF2_prefactor_over_the_top_at_300_°C_per_s": "4.0e+12", "log10_rate_constant_per_s": {"rev-vdW-DF2": [12.1, 12.2, 12.3], "r²SCAN+rVV10": [13.0, 13.0, 13.0], "optB88-vdW": [12.6, 12.7, 12.7], "RPBE": [12.1, 12.2, 12.4], "range": [0.9, 0.8, 0.7], "range_without_RPBE": [0.9, 0.8, 0.7]}}, "backward": {"rev-vdW-DF2_zero_point_change_to_the_top_eV": 0.02, "rev-vdW-DF2_prefactor_over_the_top_at_300_°C_per_s": "4.1e+12", "log10_rate_constant_per_s": {"rev-vdW-DF2": [-18.5, -13.0, -9.2], "r²SCAN+rVV10": [-22.9, -16.6, -12.3], "optB88-vdW": [-19.8, -14.1, -10.1], "RPBE": [-21.0, -15.1, -11.0], "range": [4.4, 3.6, 3.1], "range_without_RPBE": [4.4, 3.6, 3.1]}}, "from_the_gas": {"about": "Of an ideal gas that is trapped at every collision, and then either leaves or takes this step, on 15 sites a nm².", "collisions_per_site_and_s_at_10_Pa": [11000.0, 10000.0, 9500.0], "log10_chance_per_collision": {"rev-vdW-DF2": [0.0, 0.0, 0.0], "r²SCAN+rVV10": [0.0, 0.0, 0.0], "optB88-vdW": [0.0, 0.0, 0.0], "RPBE": [-3.4, -3.1, -2.8], "range": [3.4, 3.1, 2.8], "range_without_RPBE": [0.0, 0.0, 0.0]}}}, "in_rev-vdW-DF2": {"apart": {"CH3Cl*": "Cl to 1 Hf", "CH3*": "C to 1 Hf", "Cl*": "Cl to 1 Hf"}, "along_the_path": {"before": {"eV_against_the_top_on_the_structures_mesh": -0.09, "parting_C1–Cl5_Å": 1.82, "bonded": "Cl to 1 Hf"}, "top": {"eV_against_the_top_on_the_structures_mesh": 0.0, "parting_C1–Cl5_Å": 2.1, "bonded": "Cl to 1 Hf"}, "after": {"eV_against_the_top_on_the_structures_mesh": -2.84, "parting_C1–Cl5_Å": 3.66, "bonded": "C to 1 Hf; Cl to 1 Hf"}}, "at_the_top": {"bonds_to_the_slab_Å": {"Cl5–Hf(s)": [2.62]}, "own_bonds_Å": {"C1–H2": 1.09, "C1–H3": 1.09, "C1–H4": 1.09, "C1–Cl5": 2.1}, "bader_charge_e": -0.42, "bader_charges_e": {"C1": -0.04, "H2": 0.02, "H3": 0.02, "H4": 0.05, "Cl5": -0.47}, "work_function_eV": {"clean": 2.87, "with_it": 3.04}, "d_band_centre_of_the_bonded_atoms_when_clean_eV": 1.44, "moment_of_the_cell_μB": 0.41, "largest_move_of_a_slab_atom_Å": 0.09, "wavenumbers_cm-1": "232i 59 64 84 128 141 191 692 747 1021 1381 1390 2957 3111 3121", "structure_Å": "C1 0.00 0.00 3.02; H2 -0.78 -0.60 2.54; H3 0.98 0.00 2.55; H4 0.02 -0.07 4.11; Cl5 -0.66 1.94 2.57; Hf(s) -0.64 1.90 -0.05"}}, "notes": ["No barrier was sought between the gas and its adsorbed state."], "run_times": ["a search for a fragment's poses with the learned potential PET-MAD (85 atoms): 139 s on 16 vCPUs (Intel Xeon).", "a search for a step's saddles with the learned potential PET-MAD (85 atoms): 859 s on 16 vCPUs (AMD EPYC).", "rev-vdW-DF2 search for a saddle and its ends in our DFT code, with the learned potential PET-MAD choosing the steps, 2 runs (85 atoms): 619 to 1,989 s each on 16 vCPUs (AMD EPYC).", "rev-vdW-DF2 relaxation of a slab in our DFT code (80 atoms): 41 s on 16 vCPUs (AMD EPYC).", "rev-vdW-DF2 single point on a slab in our DFT code, with a search for lower electronic states, 3 runs (80 to 85 atoms): 50 to 884 s each on 16 vCPUs (AMD EPYC, Intel Xeon).", "r²SCAN+rVV10 single point on a slab in our DFT code, with a search for lower electronic states, 2 runs (80 to 85 atoms): 185 to 569 s each on 16 vCPUs (AMD EPYC).", "optB88-vdW single point on a slab in our DFT code, with a search for lower electronic states, 2 runs (80 to 85 atoms): 68 to 1,209 s each on 16 vCPUs (AMD EPYC, Intel Xeon).", "RPBE single point on a slab in our DFT code, with a search for lower electronic states, 2 runs (80 to 85 atoms): 60 to 1,542 s each on 16 vCPUs (AMD EPYC, Intel Xeon).", "searches for saddles and their ends with a learned potential, and not DFT (85 atoms): 42 s on one shared H100.", "rev-vdW-DF2 force constants of an adsorbate by finite differences in our DFT code (85 atoms): 987 s on 16 vCPUs (Intel Xeon)."]}